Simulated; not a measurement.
{"formula": "CsPbNpTe3", "space_group": "P2_1/m", "property": "magnetic ground state among collinear orders", "method": {"name": "r²SCAN+rVV10", "program": "dft", "known_error": "On compounds of Ce, Yb and the actinides in our tests, it told rightly whether a magnet has a net moment or is an antiferromagnet in 29 of 41, and gave moments to 30 of 43 that have no magnetic order."}, "notes": ["The moments are spins alone, and a site's is that within a sphere whose radius is about 0.4 of its atom's shortest bond.", "A label such as Te2 counts that element's sites, in the structure's order.", "The values with spin–orbit coupling rest on a further run, with no atom moved and the spins started along c. All the others leave it out. A small change in an actinide's spin doesn't show that the coupling matters little.", "A partly filled 5f shell has several states in r²SCAN, and a calculation can end in one that is up to 0.1 eV per atom above the lowest, with another gap and another ranking of the magnetic orders.", "The moments on neptunium are the spins alone, without the orbital moment, which opposes the spin and is usually as large or larger. The real moments on neptunium, and their order, may be quite different, or they may vanish.", "Without spin–orbit coupling, the gap in r²SCAN+rVV10 of a compound of Pb, Bi or Po can be far wider than the real one, as it is in PbTe and Bi₂Te₃.", "With spin–orbit coupling a gap in r²SCAN+rVV10 is usually too narrow, so it needn't be nearer the real one than the gap without."], "caution": "Some of these results are doubtful; see the notes after them.", "values": {"magnetic_order": "ferromagnetic", "kind_of_order_is_decided_in_this_method": false, "net_moment_μB_per_formula_unit": 4.0, "magnetisation_T": 0.18, "site_moments_μB": {"Np": 3.83, "Te2": -0.05}, "with_spin_orbit": {"sizes_of_spin_moments_μB": {"Np": 3.69}, "net_spin_moment_μB_per_formula_unit": 3.87}, "without_it_on_the_same_k_points": {"sizes_of_spin_moments_μB": {"Np": 3.83}, "net_spin_moment_μB_per_formula_unit": 4.0}}, "structure": {"cell": {"a": 9.829, "b": 4.555, "c": 12.105, "beta": 110.46}, "sites": [["Cs", "2e", 0.2195, 0.25, 0.2622], ["Pb", "2e", 0.1378, 0.25, 0.5508], ["Np", "2e", 0.6365, 0.25, 0.1593], ["Te", "2e", 0.1226, 0.25, 0.7892], ["Te", "2e", 0.5985, 0.25, 0.8923], ["Te", "2e", 0.6501, 0.25, 0.4289]], "relaxed_in": "r²SCAN+rVV10", "starting_structure": "a calculated one from the Alexandria database"}, "ground_state": {"method": "r²SCAN+rVV10", "program": "dft", "energy_above_hull_meV_per_atom": 30}, "notes_on_the_results": {"notes": ["By their coarse meshes of k-points, the list's energies can be several meV off.", "The magnetic order is undecided, since an order that lay near or below parallel spins in rougher runs has no final run on this structure. The values are for the lowest that has one.", "This is the lowest state found from nine collinear starts. The list's distances and energies, per Np, are from rougher runs with fewer k-points, on the structure to which parallel spins first relaxed. With the two compared states relaxed and with the full k-points, the best other state (spins opposed in all of the pairs at 4.48 Å, all at 9.07 Å and all at 9.50 Å) lies 5.9 meV per Np higher. The list leaves out further states, from +1.1 up.", "Parallel spins gain 11.6 meV per Np in another structure, to which an opposed order led. Much of that gain may come from another filling of the f orbitals, and not from the atoms' moves.", "Another order, which lay level with parallel spins in the rougher runs, has no final run on this state's structure. So their lead may be smaller."]}}